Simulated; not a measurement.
{"formula": "Pr4O3Br4", "space_group": "Pmm2", "property": "relaxed structure and formation energy", "method": {"name": "r²SCAN", "program": "our DFT code", "known_error": "On layered and molecular crystals in our tests, it missed measured formation enthalpies by 0.09 eV per atom on average, and without dispersion forces made volumes 4% too large. Its competing phases and elements may have used any of our builds. Put on one zero, their energies agreed within 0.13 meV per atom in nine of ten, but about one magnetic run in fifty ended in another state."}, "notes": ["The hull is built from a list of measured and predicted phases of these elements, in the same method. Most of those were relaxed by a learned potential and then loosely by DFT, which in a few left the potential's cell as it was.", "A label such as Pr1 counts that element's sites, in the structure's order.", "The formation energy is relative to double hcp Pr, O₂ molecules and solid Br₂.", "Our list of phases has no other structure of this formula, so none was compared.", "Pr is calculated as trivalent, with its 4f electrons held in the core, so their moment and levels are left out. Its PAW file is pslibrary's, regenerated with an added f projector that was set by agreement with VASP.", "Holding 4f in the core leaves false steps in formation energy from one lanthanide to the next. In our tests against measurement, and relative to La₂O₃, the sesquioxides in plain r²SCAN are bound too weakly by 0.4 eV for each Pr, 0.25 for Nd and 0.1 for Sm, and too strongly by up to 0.1 for Tb to Er and 0.2 for Tm. Gd's and Lu's, with 4f in the valence, are 0.15 and 0.2 too weak on that scale. The steps are smaller in alloys. The energy above the hull mostly cancels these steps. A frozen 4f shell overstates the lanthanides' contraction. In our r²SCAN tests against measured cells, insulators' volumes were typically 2% too large with Pr or Nd and 1 to 2% too small with Dy to Tm, against 0.5% too large with Y, La or Lu. Pr's filled 4f level can really lie above the anions' bands, and narrow the gap greatly. Pr₂O₃'s measured optical gap is 3.9 eV (quoted by Boust et al., arXiv:2110.00400), while in our test HSE06 gave 5.3 with Pr's 4f shell frozen."], "values": {"formation_energy_eV_per_atom": -2.849, "energy_above_hull_meV_per_atom": 0, "band_gap_eV": 0.96, "gap_is_direct": false, "least_direct_gap_eV": 1.35, "density_g_per_cm3": 6.04, "volume_Å3_per_atom": 23.26, "magnetic_order_without_4f_moments": "none", "dimensions_of_bonding": 2, "is_polar": true, "nearest_neighbours_Å": {"Pr–O": 2.35, "Pr–Br": 3.22}, "neighbours": {"Pr1": "4 O (2 at 2.35 and 2 at 2.40 Å), 5 Br (4 at 3.26 and 1 at 3.82 Å) and 4 Pr at 3.75 Å [1 more Br at 3.97 Å]", "Pr2": "2 O at 2.35 Å (115° apart), 5 Br (4 at 3.22 and 1 at 3.83 Å) and 4 Pr at 3.82 Å [1 more Br at 3.96 Å]", "Pr3": "3 O (1 at 2.36 and 2 at 2.37 Å), 5 Br (2 at 3.22, 2 at 3.24 and 1 at 3.81 Å) and 4 Pr (2 at 3.75 and 2 at 3.82 Å) [1 more Br at 3.98 Å]", "O1 and O2": "4 Pr at 2.35 to 2.40 Å", "Br1, Br2 and Br3": "5 Pr (4 at 3.22 to 3.26 and 1 at 3.81 to 3.83 Å)"}, "lowest_mixture_of_other_formulas": [{"formula": "PrOBr", "space_group": "P4/nmm", "share_of_atoms": 0.818, "formation_energy_eV_per_atom": -3.143, "structure_is_from": "the Materials Project"}, {"formula": "Pr2Br3", "space_group": "C2/m", "share_of_atoms": 0.151, "formation_energy_eV_per_atom": -1.798, "structure_is_by_analogy": true}, {"formula": "Pr", "share_of_atoms": 0.03}], "energy_above_that_mixture_meV_per_atom": -5}, "structure": {"cell": {"a": 4.045, "b": 8.117, "c": 7.793}, "sites": [["Pr", "1a", 0, 0, -0.0096], ["Pr", "1b", 0, 0.5, 0], ["Pr", "2h", 0.5, 0.2483, 0.6779], ["O", "1c", 0.5, 0, 0.8364], ["O", "2g", 0, 0.2563, 0.8368], ["Br", "1a", 0, 0, 0.4811], ["Br", "1b", 0, 0.5, 0.4912], ["Br", "2h", 0.5, 0.2508, 0.1889]], "relaxed_in": "r²SCAN", "before_relaxation": {"source": "a calculated one from the Open Quantum Materials Database", "space_group": "Pmm2", "cell": {"a": 4.07, "b": 8.181, "c": 7.461}, "sites": [["Pr", "1a", 0, 0, 0], ["Pr", "1b", 0, 0.5, 0.009], ["Pr", "2h", 0.5, 0.2474, 0.6764], ["O", "1c", 0.5, 0, 0.8407], ["O", "2g", 0, 0.2559, 0.841], ["Br", "1a", 0, 0, 0.4739], ["Br", "1b", 0, 0.5, 0.4894], ["Br", "2h", 0.5, 0.2535, 0.2016]]}}, "notes_on_the_results": {"notes": ["DFT reaches this structure both by itself and after a learned potential has taken the relaxation's first steps. No distortion of lower symmetry was looked for, except any that an order of spins or orbitals brings, so the crystal may be unstable against one.", "Through its 4 O and 5 Br, Pr1 shares faces with 4 Pr, edges with 8 Pr, and corners with 4 Pr. Through its 2 O and 5 Br, Pr2 shares faces with 2 Pr, edges with 6 Pr, and corners with 8 Pr. Through its 3 O and 5 Br, Pr3 shares faces with 3 Pr, edges with 7 Pr, and corners with 6 Pr.", "The strongest bonds, judged by their lengths, form layers, and the shortest contact between those is Br–Br at 3.66 Å. The longer bonds between the layers, of which the shortest is Pr–Br at 3.81 Å, would make it count as three-dimensional if all were about 0.1 Å shorter, so calling it layered says little about how firmly the layers hold.", "The relaxed crystal is itself among the listed phases, one from OQMD.", "No moments survive from a start with parallel spins.", "The band gap is indirect, from the zone-boundary point k = (0.5, 0, 0.5) to Γ. The least direct gap lies at the zone-boundary point k = (0, 0.5, 0). Here k is in the reciprocal axes of the conventional cell.", "At its size, the gap in r²SCAN is typically 20 to 40% too narrow, by our tests, and can be under half the real one."]}, "run_times": {"relaxation_and_ground_state": ["The learned potential PET-OMat, first guess at the structure, which DFT may not use (11 atoms): 10 s on 4 vCPUs (AMD EPYC).", "Our DFT code, r²SCAN single point, 4 runs (11 atoms): from 13 s (32 k-points, spin-polarised) to 40 s (192 k-points) on 4 vCPUs, summing to 1.7 min.", "Our DFT code, r²SCAN relaxation, 4 runs (11 atoms): from 14 s (32 k-points, 7 steps) to 47 s (32 k-points, 10 steps) on 4 vCPUs (Intel Xeon), summing to 1.8 min.", "Our DFT code, r²SCAN single point with band energies, 3 runs (11 atoms, 90 k-points): from 13 s (bands at 14 k-points) to 29 s (bands at 26 k-points) on 4 vCPUs (Intel Xeon), summing to 70 s.", "Together these used 19 vCPU-minutes."]}}